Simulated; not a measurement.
{"fragment": "CHICO", "formula": "C2HOI", "face": "Ru(0001)", "about": "Part of a network of reactions for the thermal atomic layer deposition of Ru on itself. The slab was cut from the crystal at rev-vdW-DF2's lattice (a = 2.711, c = 4.276 Å), and is 6.4 Å thick, with its lowest 50% of atoms held. In rev-vdW-DF2's tests of this slab with Cl, CO and an adatom, a finer k-mesh than the energies' moved an energy of adsorption by up to 0.01 eV (0.5%), a wider cell (where the site was the same) by 0.01 eV (0.6%), and more held layers by 0.07 eV (3.3%), where the percentages are of those energies' mean size.", "method": "Plane-wave PAW DFT. rev-vdW-DF2 made the structures and vibrations, from starts that learned potentials proposed, and r²SCAN+rVV10, optB88-vdW and RPBE are single points on those structures. optB88-vdW is close kin to rev-vdW-DF2, so their agreement shows little, and RPBE has no dispersion, so it binds large fragments too weakly. A star marks what is adsorbed. Each fragment is alone in its cell on a clean face, where a film that grows is crowded and rough. Energies are electronic, with no zero-point energy unless they say so. The slab is Ru64, with its lowest 32 atoms held, in a cell of 1.02 nm² by 22.5 Å, with a dipole correction. Its k-mesh is 2×2 shifted for structures and 3×3 shifted for energies, which are extrapolated from a Gaussian smearing of 0.2 eV. Each energy had a search for lower electronic states. rev-vdW-DF2's also tested for a magnet, and the other methods have spin only where it found one. Free molecules and solids were relaxed in rev-vdW-DF2 too, in cells and meshes of their own, and each method has one cutoff for them and the slab. Atoms count as bonded within 1.22 times the sum of their covalent radii plus 0.1 Å, and hollows of different stacking aren't told apart. Wavenumbers are with the slab held still, so by the reduced mass the stretch of a bond to one of its atoms is too low, by up to about half where that atom is much the lighter.", "search": "The learned potential PET-MAD relaxed 112 starts, which were made by docking it at random sites. It then tried 64 changes to the lowest. Another learned potential relaxed 144 more starts. DFT relaxed 5 of the proposed structures.", "known_errors": ["Against 9 binding energies of H, O and small molecules on Ru, Rh and Ir, derived from measurements, the mean absolute error was 0.33 eV (29% of the mean size) in rev-vdW-DF2, 0.49 (43%) in r²SCAN+rVV10, 0.33 (29%) in optB88-vdW and 0.29 (25%) in RPBE. In rev-vdW-DF2, all of them were too strong. RPBE's error is mostly that of NH₃ and two alkanes, which it binds too weakly or not at all. In rev-vdW-DF2, 7 differences between them of over 0.2 eV (0.61 on average) were 25% off, and 100% had the right sign. So rev-vdW-DF2 missed our pass mark (0.2 eV and 25%, with differences under 50% off and 85% right in sign). Trends between faces are barely tested. No measured case had a halogen, a precursor or a large ligand, or was on Mo or a compound.", "A random 75 early fragments were searched again, about three times as hard and from another seed. In rev-vdW-DF2 that found a state over 0.1 eV lower (3% of a mean formation energy) in 6 of them, by at most 0.8 eV. The larger ones among them had had about 50 to 65 starts on PET-MAD, where later ones have 112."], "first_starts_that_became_something_else_on_PET-MAD": {"CHCO* + I*": 106, "CH* + CO* + I*": 1}, "adsorption_energy_eV": {"reaction": "CHICO(g) → CHICO*", "rev-vdW-DF2": -3.32, "r²SCAN+rVV10": -3.69, "optB88-vdW": -3.15, "RPBE": -1.82, "range": "1.87 eV, 62% of their mean size (0.54 eV without RPBE)", "signs": "agree"}, "formation_energy_eV": {"reaction": "H2O(g) + 2 CH4(g) + HI(g) → CHICO* + 5 H2(g)", "rev-vdW-DF2": 1.29, "r²SCAN+rVV10": 1.44, "optB88-vdW": 1.35, "RPBE": 2.97, "range": "1.68 eV, 95% of their mean size (0.15 eV without RPBE)", "signs": "agree"}, "desorption": {"about": "Whole, by detailed balance with an ideal gas, assuming that every collision sticks with no barrier, on 15 sites a nm². It may react sooner. The adsorbate's atoms vibrate harmonically on a rigid slab, with imaginary modes and those under 50 cm⁻¹ raised to that, which understates the entropy of what is loosely bound.", "°C": [200, 300, 400], "rev-vdW-DF2_zero_point_change_on_adsorbing_eV": 0.01, "free_energy_of_adsorption_at_10_Pa_eV": {"rev-vdW-DF2": [-1.89, -1.6, -1.31], "r²SCAN+rVV10": [-2.27, -1.97, -1.68], "optB88-vdW": [-1.73, -1.43, -1.14], "RPBE": [-0.4, -0.1, 0.19]}, "log10_rate_constant_per_s": {"rev-vdW-DF2": [-16.3, -10.3, -6.1], "r²SCAN+rVV10": [-20.4, -13.6, -8.9], "optB88-vdW": [-14.6, -8.8, -4.8], "RPBE": [-0.4, 2.9, 5.1], "range": [20.0, 16.5, 14.0], "range_without_RPBE": [5.8, 4.8, 4.1]}}, "in_rev-vdW-DF2": {"bonded": "O to 1 Ru; C to 3 Ru; C to 1 Ru; I to 2 Ru", "bonds_to_the_slab_Å": {"O1–Ru(s)": [2.1], "C2–Ru(s)": [2.08, 2.36, 2.42], "C3–Ru(s)": [2.09], "I5–Ru(s)": [2.65, 2.77]}, "own_bonds_Å": {"O1–C2": 1.31, "C2–C3": 1.45, "C3–H4": 1.1, "C3–I5": 2.27}, "bader_charge_e": -0.64, "bader_charges_e": {"O1": -1.01, "C2": 0.44, "C3": -0.31, "H4": 0.08, "I5": 0.16}, "work_function_eV": {"clean": 5.3, "with_it": 4.81}, "d_band_centre_of_the_bonded_atoms_when_clean_eV": -1.46, "largest_move_of_a_slab_atom_Å": 0.09, "wavenumbers_cm-1": "51 64 121 171 215 306 337 430 496 586 802 1031 1045 1181 3030", "poses_and_their_eV_above_it_on_the_structures_mesh": [["O to 1 Ru; C to 3 Ru; C to 1 Ru; I to 2 Ru", 0.0], ["O to 2 Ru; C to 1 Ru; I to 2 Ru", 0.79]], "structure_Å": "O1 0.00 0.00 2.05; C2 1.02 -0.74 1.68; C3 0.96 -2.13 2.08; H4 0.24 -2.46 2.84; I5 2.86 -3.35 2.36; Ru(s) -0.56 0.03 0.02; Ru(s) 0.77 -2.39 0.02; Ru(s) 2.16 -0.04 0.09; Ru(s) 2.19 -4.70 0.04; Ru(s) 3.57 -2.37 0.00"}, "doubts": ["Some of these results are doubtful; see the notes after them."], "notes_on_the_results": {"doubts": ["In DFT 2 of its 5 starts didn't stay whole, and the lowest of those became CHCO* + I*, so this minimum may be a high and short-lived one, whose energy is no guide to how strongly the face binds it."]}, "run_times": ["a search for a fragment's poses with the learned potential PET-MAD (69 atoms): 971 s on 16 vCPUs (Intel Xeon).", "relaxations with a learned potential, and not DFT (69 atoms): 15 s on one shared H100.", "rev-vdW-DF2 relaxation of a slab, 6 runs (64 to 69 atoms): 29 to 194 s each on 16 vCPUs (AMD EPYC).", "rev-vdW-DF2 single point on a slab, with a search for lower electronic states, 3 runs (64 to 69 atoms): 16 to 486 s each on 16 vCPUs (AMD EPYC, Intel Xeon).", "r²SCAN+rVV10 single point on a slab, with a search for lower electronic states, 2 runs (64 to 69 atoms): 130 to 160 s each on 16 vCPUs (AMD EPYC).", "optB88-vdW single point on a slab, with a search for lower electronic states, 2 runs (64 to 69 atoms): 32 to 156 s each on 16 vCPUs (AMD EPYC, Intel Xeon).", "RPBE single point on a slab, with a search for lower electronic states, 2 runs (64 to 69 atoms): 24 to 38 s each on 16 vCPUs (AMD EPYC).", "rev-vdW-DF2 force constants of an adsorbate by finite differences in the DFT code (69 atoms): 379 s on 16 vCPUs (AMD EPYC)."]}